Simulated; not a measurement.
{"formula": "Sr4AgN", "space_group": "P2_1/c", "property": "plasma frequency and Fermi velocity", "method": {"name": "r²SCAN", "program": "The DFT code and BoltzTraP2 26.3.1", "known_error": "In our tests on 28 metals, its plasma frequencies missed the measured ones by 13% in the median and were mostly too high, most of all in the magnets Fe and FeSn, at 1.7 and 2.6 times the measured."}, "notes": ["BoltzTraP2 interpolated the bands from 3856 irreducible k-points. The sums over the Fermi surface are at 300 K, without spin–orbit coupling. The plasma frequency is Drude's, unscreened. All electrons are taken to have one mean free path λ, which isn't calculated. Correlations that make electrons heavier are left out."], "caution": "The crystal's structure or ground state is in some doubt; see the notes after the results.", "values": {"plasma_frequency_eV": 1.94, "rms_fermi_velocity_1e5_m_per_s": 3.19, "resistivity_times_mean_free_path_1e-16_ohm_m2": 45.1, "lowest_plasma_frequency_eV": 1.84, "highest_plasma_frequency_eV": 1.99, "resistivity_times_mean_free_path_along_best_axis_1e-16_ohm_m2": 43.2, "resistivity_times_mean_free_path_along_worst_axis_1e-16_ohm_m2": 48.1}, "structure": {"cell": {"a": 7.401, "b": 11.865, "c": 10.635, "beta": 111.46}, "sites": [["Sr", "4e", 0.093, 0.2263, 0.1463], ["Sr", "4e", 0.2421, 0.069, 0.4531], ["Sr", "4e", 0.2466, 0.0756, 0.9164], ["Sr", "4e", 0.2779, 0.7527, 0.1974], ["Ag", "4e", 0.4581, 0.4875, 0.7391], ["N", "4e", 0.0755, 0.2474, 0.3913]], "relaxed_in": "r²SCAN", "starting_structure": "a calculated one from the Alexandria database"}, "ground_state": {"method": "r²SCAN", "program": "dft", "energy_above_hull_meV_per_atom": 106, "magnetic_order": "none"}, "notes_on_the_results": {"notes": ["The plasma frequency is 1.99 eV at 4° from the normal to the ab plane, 1.98 along b and 1.84 at 4° from a, with a root mean square of 1.94. On their own k-mesh, these sums have 0.51 states per eV and atom at the Fermi level.", "The resistivity times λ is 43.2 × 10⁻¹⁶ Ω m² at 7° from the normal to the ab plane, 44.3 along b and 48.1 at 7° from a, with a harmonic mean of 45.1.", "The remaining notes are on the crystal's structure and ground state.", "The crystal's relaxation moved far from the starting structure."]}, "run_times": {"this_property": ["r²SCAN single point with band energies, 16 runs (24 atoms, 60 k-points): from 31 s (bands at 38 k-points) to 4.8 min (bands at 320 k-points) on 16 vCPUs, summing to 40 min.", "BoltzTraP2, band interpolation and Boltzmann transport, 5 runs (24 atoms): from 2 s (11 bands, 38 irreducible k-points) to 8 s (12 bands, 1,416 irreducible k-points) on 4 vCPUs (AMD EPYC), summing to 17 s.", "BoltzTraP2, band interpolation and Boltzmann transport (24 atoms, 12 bands, 3,856 irreducible k-points): 31 s on 32 vCPUs (AMD EPYC).", "Together these used 11 vCPU-hours."]}}